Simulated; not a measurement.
{"formula": "GdPdP", "space_group": "P6_3/mmc", "property": "shifts of the vibrations at Γ with pressure", "method": {"name": "harmonic modes at Γ, from force constants by displacements in r²SCAN, in cells with 2% less and more volume, with the shape and atoms relaxed, in the same magnetic order", "program": "The DFT code, with our own scripts for the modes and their slopes", "known_error": "In our only test on a metal, Sb, the slope was nearly twice the measured one, while in 14 insulators without moments, half of 62 measured slopes, all under 10 cm⁻¹ per GPa, were met within 0.4."}, "notes": ["A Grüneisen parameter is −d ln ν/d ln V, and a slope is that times the frequency over the bulk modulus, both at zero pressure and 0 K.", "In our tests, two codes' Grüneisen parameters differed by up to 0.15 for lines above 170 cm⁻¹, and mostly by up to 0.4 for those from 90 to 150, and none under 90 was compared. For a line near 90 cm⁻¹ that pressure softens fast, they were −5.9 and −4.4.", "In our tests on 20 non-magnetic metals in r²SCAN, 1.5 times the k-points along each axis changed the highest line's Grüneisen parameter by 3% or less in 18, and by 10 and 14% in the other two.", "The k-points can move a metal's low modes far: in our tests a denser mesh raised one by half in one metal, and made a large imaginary one real in another.", "The remaining notes are on the crystal's structure and ground state.", "r²SCAN can choose the wrong magnetic order in a metal."], "caution": "Some of these results are doubtful; see the notes after them.", "values": {"highest_mode_slope_cm-1_per_GPa": 5.0, "highest_mode_gruneisen_parameter": 1.88, "least_gruneisen_parameter_of_modes_from_50_cm-1": -2.9, "modes": [{"frequency_cm-1": 71, "symmetry": "A2u", "allowed_in": "infrared", "gruneisen_parameter": -2.9, "slope_cm-1_per_GPa": -1.8, "kinetic_energy_and_motion": "Pd 47%, P 46%"}, {"frequency_cm-1": 81, "symmetry": "E2u", "allowed_in": "neither Raman nor infrared", "gruneisen_parameter": 2.5, "slope_cm-1_per_GPa": 1.8, "kinetic_energy_and_motion": "Gd 100%"}, {"frequency_cm-1": 85, "symmetry": "B1g", "allowed_in": "neither Raman nor infrared", "gruneisen_parameter": 0.4, "slope_cm-1_per_GPa": 0.3, "kinetic_energy_and_motion": "Pd 87%"}, {"frequency_cm-1": 92, "symmetry": "E2g", "allowed_in": "Raman", "gruneisen_parameter": 2.5, "slope_cm-1_per_GPa": 2.0, "kinetic_energy_and_motion": "Pd 84%, P 16%"}, {"frequency_cm-1": 115, "symmetry": "E1u", "allowed_in": "infrared", "gruneisen_parameter": 2.7, "slope_cm-1_per_GPa": 2.7, "kinetic_energy_and_motion": "Pd 48%, Gd 46%"}, {"frequency_cm-1": 140, "symmetry": "B2u", "allowed_in": "neither Raman nor infrared", "gruneisen_parameter": 2.0, "slope_cm-1_per_GPa": 2.4, "kinetic_energy_and_motion": "Gd 100%"}, {"frequency_cm-1": 142, "symmetry": "A2u", "allowed_in": "infrared", "gruneisen_parameter": 2.7, "slope_cm-1_per_GPa": 3.3, "kinetic_energy_and_motion": "P 43%, Gd 40%, Pd 17%"}, {"frequency_cm-1": 184, "symmetry": "B1g", "allowed_in": "neither Raman nor infrared", "gruneisen_parameter": 1.32, "slope_cm-1_per_GPa": 2.1, "kinetic_energy_and_motion": "P 87%"}, {"frequency_cm-1": 296, "symmetry": "E1u", "allowed_in": "infrared", "gruneisen_parameter": 2.0, "slope_cm-1_per_GPa": 5.1, "kinetic_energy_and_motion": "P 83%, Pd 16%; stretches Pd–P"}, {"frequency_cm-1": 307, "symmetry": "E2g", "allowed_in": "Raman", "gruneisen_parameter": 1.88, "slope_cm-1_per_GPa": 5.0, "kinetic_energy_and_motion": "P 84%, Pd 16%; stretches Pd–P"}], "bulk_modulus_GPa": 116, "percent_change_of_axes_for_1_percent_of_volume": {"a": 0.22, "c": 0.55}}, "structure": {"cell": {"a": 4.168, "c": 7.653}, "sites": [["Gd", "2a", 0, 0, 0], ["Pd", "2c", "1/3", "2/3", 0.25], ["P", "2d", "1/3", "2/3", 0.75]], "relaxed_in": "r²SCAN", "starting_structure": "a calculated one from the Materials Project"}, "ground_state": {"method": "r²SCAN", "program": "dft", "energy_above_hull_meV_per_atom": 0, "magnetic_order": "ferromagnetic"}, "notes_on_the_results": {"notes": ["If it's really a metal, free electrons largely hide the infrared lines.", "A separate calculation of its harmonic spectrum, by frozen waves, found no imaginary mode at its own wavevectors.", "The remaining notes are on the crystal's structure and ground state.", "Learned potentials relaxed some other structures of this formula and put them higher, and DFT didn't calculate them, so one may still be lower."]}, "run_times": {"this_property": ["r²SCAN relaxation in a fixed cell, 5 runs (6 atoms, 1,008 k-points, spin-polarised, 1 step): 8 to 12 s each on 16 vCPUs (AMD EPYC), summing to 48 s.", "r²SCAN finite-difference Γ-point phonons with their ground state, 3 runs (6 atoms, 1,008 k-points, spin-polarised): 3.1 to 4.9 min each on 16 vCPUs, summing to 12 min.", "Together these used 3.4 vCPU-hours."]}}